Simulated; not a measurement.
{"formula": "SrLaCrO4", "space_group": "I4mm", "property": "band gap", "method": {"name": "HSE06, without phonons or spin–orbit coupling", "program": "dft", "known_error": "In our tests on 44 magnetic insulators of 3d metals, HSE06 missed the measured gap, mostly an edge of absorption, by 0.7 eV on average, and was usually too wide."}, "notes": ["Whether the gap is direct is judged in the zone of the magnetic cell, which is twice as large as the crystal's primitive cell and folds its bands.", "Excitations within a partly filled d shell can absorb light far below this gap.", "The remaining notes are on the crystal's structure and ground state.", "r²SCAN+U can choose the wrong magnetic order, or give one to a crystal that really has none."], "values": {"band_gap_eV": 3.7, "gap_type": "indirect", "least_direct_gap_eV": 3.89, "sizes_of_the_largest_moments_within_atomic_spheres_μB": {"Cr": 2.36}}, "measured": ["Measured on LaSrCrO4 (tetragonal K2NiF4-type layered perovskite, I4/mmm): ordered moment 2.25 μB (single crystal, for Cr, 4 K, single-crystal neutron diffraction)."], "structure": {"cell": {"a": 3.871, "c": 12.416}, "sites": [["Sr", "2a", 0, 0, 0], ["La", "2a", 0, 0, 0.2824], ["Cr", "2a", 0, 0, 0.6387], ["O", "2a", 0, 0, 0.4724], ["O", "2a", 0, 0, 0.804], ["O", "4b", 0, 0.5, 0.1458]], "relaxed_in": "r²SCAN+U (U = 1 eV on Cr)", "starting_structure": "a calculated one, made by putting other elements into a structure from the Materials Project or the Crystallography Open Database and relaxing it with the learned potential PET-OMat"}, "ground_state": {"method": "r²SCAN+U", "program": "dft", "energy_above_hull_meV_per_atom": 0, "band_gap_eV": 2.47, "magnetic_order": "antiferromagnetic"}, "run_times": {"this_property": ["HSE06 single point with band energies (14 atoms, 36 k-points, bands at 3 k-points, spin-polarised): 33 s on 16 vCPUs (AMD EPYC)."]}}